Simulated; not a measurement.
{"formula": "Cs4PbBr6", "space_group": "R-3c", "property": "the optical frequencies, with the atoms that move in each", "method": {"name": "lattice dynamics at Γ, starting from the crystal as relaxed in r²SCAN-L", "program": "VASP 6.6.1", "run_in": "r²SCAN-L", "as_run": ["VASP calculated the vibrations at Γ from displacements in r²SCAN-L, for the relaxed crystal."], "in_general": "The harmonic frequencies at the zone centre of the primitive cell are calculated in the ground state's own method and magnetic order, for a metal or an insulator. They leave out the longitudinal shift, anharmonicity and the rest of the zone, so they can't show that a crystal is stable. Against 15 or more crystals' measurements, r²SCAN's and HSE06's highest frequency was typically 2 or 3% off, more if soft. Our DFT code gives the force constants, or VASP the forces on displaced atoms, from which our own scripts take them. The scripts impose the crystal's symmetry and the acoustic sum rule, and find the modes."}, "notes": ["VASP calculated the vibrations at Γ from displacements in r²SCAN-L, for the relaxed crystal."], "structure": {"cell": {"a": 13.764, "c": 17.34}, "sites": [["Cs", "6a", 0, 0, 0.25], ["Cs", "18e", 0.3765, 0, 0.25], ["Pb", "6b", 0, 0, 0], ["Br", "36f", 0.0293, 0.1934, 0.398]], "relaxed_in": "r²SCAN-L", "starting_structure": "a measured one from the Crystallography Open Database"}, "values": {"lowest_optical_vibration_at_Γ_in_cm⁻¹": 20, "highest_vibration_at_Γ_without_the_longitudinal_shift_in_cm⁻¹": 121}, "notes_on_the_results": {"notes": ["Optical vibrations at Γ in cm⁻¹, each with the element that has the largest share of its kinetic energy: 20 (×2, 66% Cs), 34 (×2, 44% Br), 36 (80% Cs), 36 (41% Pb), 38 (×2, 62% Cs), 39 (54% Cs), 40 (×2, 82% Cs), 41 (79% Cs), 43 (56% Br), 43 (×2, 94% Cs), 45 (51% Br), 47 (×2, 58% Cs), 47 (×2, 73% Cs), 49 (70% Br), 51 (52% Cs), 52 (63% Br), 54 (×2, 49% Cs), 56 (×2, 81% Cs), 57 (81% Br), 60 (×2, 81% Br), 61 (62% Cs), 62 (×2, 88% Br), 63 (67% Br), 66 (×2, 59% Br), 68 (×2, 66% Br), 70 (86% Cs), 71 (×2, 86% Br), 74 (×2, 95% Br), 79 (×2, 68% Br), 81 (×2, 75% Br), 84 (57% Br), 84 (99% Br), 85 (98% Br), 88 (×2, 47% Br), 93 (53% Cs), 96 (44% Cs), 97 (51% Br), 100 (×2, 99% Br), 103 (×2, 58% Br), 106 (×2, 97% Br), 119 (99% Br), 121 (100% Br). In a polar crystal these are the transverse frequencies.", "Each element's frequency in cm⁻¹, if one of its atoms moved in every primitive cell, all in step, with the other atoms held, as a root mean square over sites and directions: Cs 53, Pb 70 and Br 75. The root mean square of all the frequencies at Γ, with the three acoustic ones as zero, is 68 cm⁻¹."]}, "run_times": {"this_calculation": ["VASP, r²SCAN-L forces in one displaced cell for Γ phonons, 14 runs (22 atoms, 3×3×3 k-mesh): 12 to 26 min each on 16 vCPUs, summing to 4.0 h."]}}